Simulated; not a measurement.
{"formula": "YZrCu", "space_group": "Cmcm", "property": "orbital make-up of the electronic states", "method": {"name": "r²SCAN, with Löwdin's projections of the states", "program": "our DFT code", "known_error": "In our tests on 61 crystals, our DFT code and VASP agreed within 0.05 eV on a centre and 1 point on a share nine times in ten, but another choice of orbitals often changes a share by 10 to 60% of itself, and typically moves a centre by 0.1 eV, or by 0.3 for an early metal's d and 0.7 for a metal's p."}, "notes": ["Our DFT code projects the states on free atoms' orbitals, made orthogonal by Löwdin's method, and our own script averages over energy, so counts and shares are approximate.", "A shell's centre is the mean energy of the middle 80% of its filled states, over all its element's atoms, and its marks are the means around their 10% and 90% points. Its count includes its share of the bonds, so a formally empty shell has one too.", "Energies are from the Fermi level, and states are counted down to −12 eV, or −17 for Y 4d and Zr 4d. A shell may have gaps between its marks, so its centre is a mean and needn't be a level. Weight in a distant band can pull a mark far out, and the centre too.", "Densities of states are of both spins, and are converged to about 5%, except beside narrow peaks and in dips. Those at the Fermi level are averaged over about 0.1 eV, so beside a steep edge they take in its tail.", "The rest of the states lies in shells that aren't named, such as most elements' outer s, or in no orbital, as between the atoms. Most metals' empty p shells aren't projected on, so their neighbours' counts and shares take in part of that weight.", "The d shell of Y is wide enough to take in part of the neighbours' states, so its weight in the filled states and at the Fermi level can be too high."], "values": {"filled_shells": {"Y 4d": {"electrons_per_atom": 2.2, "centre_eV": -1.8, "lower_mark_eV": -4.1, "upper_mark_eV": -0.2}, "Zr 4d": {"electrons_per_atom": 3.1, "centre_eV": -1.18, "lower_mark_eV": -2.5, "upper_mark_eV": -0.3}, "Cu 3d": {"electrons_per_atom": 9.7, "centre_eV": -3.3, "lower_mark_eV": -3.8, "upper_mark_eV": -2.7}}, "states_at_the_fermi_level_per_eV_per_atom": 1.12, "mean_states_per_eV_per_atom_in_ranges_from_the_fermi_level": {"−1.5 to 0 eV": 0.85, "−0.3 to 0 eV": 0.92, "0 to 0.3 eV": 1.02, "0 to 1.5 eV": 1.06}, "shares_at_the_fermi_level_percent": {"Zr 4d": 40, "Y 4d": 36, "Cu 3d": 2, "the rest": 22}, "states_at_the_fermi_level_per_eV_per_atom_of_its_element": {"Y 4d": 1.2, "Zr 4d": 1.34, "Cu 3d": 0.083}}, "structure": {"cell": {"a": 3.406, "b": 17.425, "c": 4.432}, "sites": [["Y", "4c", 0, 0.0947, 0.25], ["Zr", "4c", 0, 0.2873, 0.25], ["Cu", "4c", 0, 0.458, 0.25]], "relaxed_in": "r²SCAN", "starting_structure": "a calculated one from the Alexandria database"}, "ground_state": {"method": "r²SCAN", "program": "our DFT code", "energy_above_hull_meV_per_atom": 96, "magnetic_order": "none"}, "notes_on_the_results": {"notes": ["Within 1.5 eV of the Fermi level the density of states, per eV and atom and averaged over about 0.1 eV, is highest (1.50) at +1.15 eV. Within 1.5 eV of the Fermi level it is lowest (0.62) at −1.35 eV."]}, "run_times": {"this_property": ["Our DFT code, r²SCAN single point with density of states (6 atoms, 968 k-points, 6,000-point k-mesh for the density of states): 65 s on 16 vCPUs (Intel Xeon)."]}}